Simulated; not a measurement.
{"formula": "SrAu2InGa", "space_group": "P4/nmm", "property": "orbital make-up of the electronic states", "method": {"name": "r²SCAN, with Löwdin's projections of the states", "program": "our DFT code", "known_error": "In our tests on 61 crystals, our DFT code and VASP agreed within 0.05 eV on a centre and 1 point on a share nine times in ten, but another choice of orbitals often changes a share by 10 to 60% of itself, and typically moves a centre by 0.1 eV, or by 0.3 for an early metal's d and 0.7 for a metal's p."}, "notes": ["Our DFT code projects the states on free atoms' orbitals, made orthogonal by Löwdin's method, and our own script averages over energy, so counts and shares are approximate.", "A shell's centre is the mean energy of the middle 80% of its filled states, over all its element's atoms, and its marks are the means around their 10% and 90% points. Its count includes its share of the bonds, so a formally empty shell has one too.", "Energies are from the Fermi level, and states are counted down to −12 eV, or −17 for In 5s, In 5p, Ga 4s and Ga 4p. A shell may have gaps between its marks, so its centre is a mean and needn't be a level. Weight in a distant band can pull a mark far out, and the centre too.", "Densities of states are of both spins, and are converged to about 5%, except beside narrow peaks and in dips. Those at the Fermi level are averaged over about 0.1 eV, so beside a steep edge they take in its tail.", "The rest of the states lies in shells that aren't named, such as most elements' outer s, or in no orbital, as between the atoms. Most metals' empty p shells aren't projected on, so their neighbours' counts and shares take in part of that weight.", "The empty d shell of Sr is projected on for the shares, and not for the counts.", "The d shell of Sr is wide enough to take in part of the neighbours' states, so its weight at the Fermi level can be too high.", "These states are calculated without spin–orbit coupling, which would split Au 5d and In 5p."], "values": {"filled_shells": {"Au 5d": {"electrons_per_atom": 9.6, "centre_eV": -4.93, "lower_mark_eV": -6.0, "upper_mark_eV": -3.8}, "In 5s": {"electrons_per_atom": 1.5, "centre_eV": -5.61, "lower_mark_eV": -8.1, "upper_mark_eV": -1.2}, "In 5p": {"electrons_per_atom": 2.5, "centre_eV": -2.73, "lower_mark_eV": -5.9, "upper_mark_eV": -0.3}, "Ga 4s": {"electrons_per_atom": 1.4, "centre_eV": -6.24, "lower_mark_eV": -9.0, "upper_mark_eV": -1.8}, "Ga 4p": {"electrons_per_atom": 2.4, "centre_eV": -2.97, "lower_mark_eV": -7.0, "upper_mark_eV": -0.3}}, "states_at_the_fermi_level_per_eV_per_atom": 0.42, "mean_states_per_eV_per_atom_in_ranges_from_the_fermi_level": {"−1.5 to 0 eV": 0.42, "−0.3 to 0 eV": 0.48, "0 to 0.3 eV": 0.4, "0 to 1.5 eV": 0.38}, "shares_at_the_fermi_level_percent": {"In 5p": 29, "Sr 4d": 24, "Ga 4p": 23, "Au 5d": 8, "In 5s": 3, "Ga 4s": 3, "the rest": 10}, "states_at_the_fermi_level_per_eV_per_atom_of_its_element": {"Sr 4d": 0.5, "Au 5d": 0.087, "In 5s": 0.06, "In 5p": 0.62, "Ga 4s": 0.056, "Ga 4p": 0.48}}, "structure": {"origin_choice": 2, "cell": {"a": 4.649, "c": 10.787}, "sites": [["Sr", "2c", 0.25, 0.25, 0.2594], ["Au", "2a", 0.75, 0.25, 0], ["Au", "2c", 0.25, 0.25, 0.6115], ["In", "2c", 0.25, 0.25, 0.8648], ["Ga", "2b", 0.75, 0.25, 0.5]], "relaxed_in": "r²SCAN", "starting_structure": "a calculated one from the Open Quantum Materials Database"}, "ground_state": {"method": "r²SCAN", "program": "our DFT code", "energy_above_hull_meV_per_atom": 38, "magnetic_order": "none"}, "notes_on_the_results": {"notes": ["Within 1.5 eV of the Fermi level the density of states, per eV and atom and averaged over about 0.1 eV, is highest (0.50) at −0.30 eV. Within 1.5 eV of the Fermi level it is lowest (0.31) at the upper end of that range."]}, "run_times": {"this_property": ["Our DFT code, r²SCAN single point with density of states, 2 runs (10 atoms, 256 k-points, 1,176-point k-mesh for the density of states): 13 to 29 s each on 16 vCPUs.", "Of these, the runs added for the analysis of the shells (methods run: r²SCAN) used 7.7 vCPU-minutes.", "Of these, the runs added for the analysis of the Fermi level (methods run: r²SCAN) used 3.5 vCPU-minutes.", "A calculation may also rest on runs that weren't added for it."]}}